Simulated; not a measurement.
{"formula": "Cu4CdZnSn2S8", "space_group": "P-42m", "property": "second-order optical susceptibility", "method": {"name": "r²SCAN perturbation theory to third order, for the electrons at low frequency with the ions held", "program": "The DFT code, with our own scripts for the figures over directions", "known_error": "The error of these figures isn't known, since our tests against measurement counted no such run."}, "notes": ["The response has local fields but no excitons, and keeps r²SCAN's own gap, which is about 0.3 eV on its k-mesh, though a mesh can miss the band edges.", "Copper's filled 3d levels lie too high in r²SCAN, which often makes the gap far too narrow, so the electrons' response may be several times too large.", "A direction in square brackets is a lattice vector's.", "The values leave out spin–orbit coupling.", "The remaining notes are on the crystal's structure and ground state.", "r²SCAN puts Cu's and Ag's filled d levels too high, so such a compound's gap is typically 0.6 to 1.1 eV too narrow, and can close."], "caution": "Some of these results are doubtful; see the notes after them.", "values": {"powder_d_pm_per_V": null, "largest_d_with_pump_and_harmonic_polarised_alike_pm_per_V": null}, "structure": {"cell": {"a": 5.488, "c": 10.894}, "sites": [["Cu", "4m", 0, 0.5, 0.256], ["Cd", "1a", 0, 0, 0], ["Zn", "1b", 0.5, 0.5, 0.5], ["Sn", "1c", 0, 0, 0.5], ["Sn", "1d", 0.5, 0.5, 0], ["S", "4n", 0.2569, 0.2569, 0.142], ["S", "4n", 0.2558, 0.2558, 0.6303]], "relaxed_in": "r²SCAN", "starting_structure": "a calculated one from the Materials Project"}, "ground_state": {"method": "r²SCAN", "program": "dft", "energy_above_hull_meV_per_atom": 10, "magnetic_order": "none"}, "notes_on_the_results": {"notes": ["This run failed a check, so its figures are only in these notes, as calculated, and aren't given as values. In r²SCAN the least direct gap is only 0.31 eV, under our limit of 0.7 eV, below which a response of third order depends strongly on the gap, and may not be converged.", "d = χ⁽²⁾/2 in pm/V, with x, y and z along a, b and c: d₁₄ = +91.5, and symmetry gives the rest.", "Kurtz and Perry's root mean square over orientations, as for a powder, is 77.4 pm/V. With the pump and its harmonic polarised alike, d reaches 106 pm/V, along [221].", "The electrons' refractive index at low frequency is 3.055 for light polarised across c and 3.221 along it. Miller's ratio, the powder's d over the cube of the mean susceptibility of 8.68, is 0.118 pm/V. The run bounds its own numerical error at 0.02 pm/V in an entry of d."]}, "run_times": {"this_property": ["r²SCAN DFPT Raman tensors and χ⁽²⁾ with their ground state (16 atoms, 75 k-points, 726-point k-mesh for the density and further k-points of its own for the field's response): 22 min on 16 vCPUs (AMD EPYC)."]}}